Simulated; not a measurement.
{"series": "Ga0.75Sc0.25N with n Lu on cation sites, in a cell of 48 formula units, stress-free", "what_changes": "the number n", "about": "These values are gathered from the members' own records, and the series may have further members that aren't given here. A pair of members is compared in the methods that have both. The methods disagree on it if two put it in opposite orders, each by more than any stated margin, and it's otherwise too close to tell if one is within that margin. Signs are counted likewise. A percentage is null where the mean size is within the margin. Agreement between methods doesn't show that they're right.", "quantities": [{"quantity": "the rock salt phase's energy over the wurtzite phase's, in meV per formula unit", "methods_and_checks": ["DFT, from structures that the learned potential PET-MAD proposed. Each semilocal functional has its own relaxations, and any other method is a single point on those of r²SCAN+rVV10. Rock salt's cations are always quasi-random. The nearest checks against measurements follow, for r²SCAN+rVV10. The dopant's share past which rock salt is lower than wurtzite, against where it first appears in films: 33% off on 4 values (mark 25%). This missed our marks. It's 49% against 35 to 40% in AlScN, 37% against 58% in ZnMgO, and 19% against 30% in AlCrN."], "members": [{"member": "n = 0 (Ga36Sc12N48)", "r²SCAN+rVV10": 472.4, "r²SCAN": 528.8, "PBEsol": 446.8, "LDA": 443.6, "HSE06": 536.8}, {"member": "n = 1 (Ga35Sc12LuN48)", "r²SCAN+rVV10": 450.8, "r²SCAN": 507.1, "PBEsol": 425.6, "LDA": 421.7, "HSE06": 515.4}, {"member": "n = 2 (Ga34Sc12Lu2N48)", "r²SCAN+rVV10": 432.8, "r²SCAN": 489.3, "PBEsol": 407.0, "LDA": 402.4, "HSE06": 497.7}, {"member": "n = 4 (Ga32Sc12Lu4N48)", "r²SCAN+rVV10": 380.4, "r²SCAN": 436.8, "PBEsol": 357.0, "LDA": 350.6, "HSE06": 445.0}, {"member": "n = 6 (Ga30Sc12Lu6N48)", "r²SCAN+rVV10": 332.5, "r²SCAN": 388.3, "PBEsol": 309.6, "LDA": 301.1, "HSE06": 398.1}, {"member": "n = 8 (Ga28Sc12Lu8N48)", "r²SCAN+rVV10": 265.8, "r²SCAN": 321.6, "PBEsol": 244.9, "LDA": 233.1, "HSE06": 332.0}], "agreement": {"margin": 2.0, "all methods": {"on_each_member's_sign": {"agree": 6, "disagree": 0}, "on_each_pair's_order": {"agree": 15, "disagree": 0}}, "r²SCAN against r²SCAN+rVV10": {"on_each_member's_sign": {"agree": 6, "disagree": 0}, "on_each_pair's_order": {"agree": 15, "disagree": 0}, "mean_difference": 56.2, "mean_absolute_difference_as_percent_of_the_mean_size": 14.4, "mean_absolute_difference_in_changes_between_members_as_percent_of_their_mean_size": 0.4}, "PBEsol against r²SCAN+rVV10": {"on_each_member's_sign": {"agree": 6, "disagree": 0}, "on_each_pair's_order": {"agree": 15, "disagree": 0}, "mean_difference": -24.0, "mean_absolute_difference_as_percent_of_the_mean_size": 6.2, "mean_absolute_difference_in_changes_between_members_as_percent_of_their_mean_size": 2.4}, "LDA against r²SCAN+rVV10": {"on_each_member's_sign": {"agree": 6, "disagree": 0}, "on_each_pair's_order": {"agree": 15, "disagree": 0}, "mean_difference": -30.4, "mean_absolute_difference_as_percent_of_the_mean_size": 7.8, "mean_absolute_difference_in_changes_between_members_as_percent_of_their_mean_size": 1.9}, "HSE06 against r²SCAN+rVV10": {"on_each_member's_sign": {"agree": 6, "disagree": 0}, "on_each_pair's_order": {"agree": 15, "disagree": 0}, "mean_difference": 65.0, "mean_absolute_difference_as_percent_of_the_mean_size": 16.7, "mean_absolute_difference_in_changes_between_members_as_percent_of_their_mean_size": 0.9}}}, {"quantity": "the wurtzite phase's gap, in eV", "methods_and_checks": ["DFT, from structures that the learned potential PET-MAD proposed. Each semilocal functional has its own relaxations, and any other method is a single point on those of r²SCAN+rVV10. The gap counts a defect's level. The nearest checks against measurements follow. The HSE06 gap, against AlScN, AlBN, AlYN and ZnMgO films: 12% off on 13 values (mark 10%); the changes are 39% off; 7 of 8 go the right way. This missed our marks."], "members": [{"member": "n = 0 (Ga36Sc12N48)", "r²SCAN+rVV10": 2.83, "r²SCAN": 2.83, "PBEsol": 2.38, "LDA": 2.59, "HSE06": 3.66}, {"member": "n = 1 (Ga35Sc12LuN48)", "r²SCAN+rVV10": 2.82, "r²SCAN": 2.82, "PBEsol": 2.38, "LDA": 2.58, "HSE06": 3.64}, {"member": "n = 2 (Ga34Sc12Lu2N48)", "r²SCAN+rVV10": 2.82, "r²SCAN": 2.83, "PBEsol": 2.38, "LDA": 2.58, "HSE06": 3.64}, {"member": "n = 4 (Ga32Sc12Lu4N48)", "r²SCAN+rVV10": 2.76, "r²SCAN": 2.77, "PBEsol": 2.32, "LDA": 2.51, "HSE06": 3.56}, {"member": "n = 6 (Ga30Sc12Lu6N48)", "r²SCAN+rVV10": 2.71, "r²SCAN": 2.73, "PBEsol": 2.28, "LDA": 2.45, "HSE06": 3.51}, {"member": "n = 8 (Ga28Sc12Lu8N48)", "r²SCAN+rVV10": 2.7, "r²SCAN": 2.72, "PBEsol": 2.27, "LDA": 2.44, "HSE06": 3.49}], "agreement": {"margin": 0.03, "all methods": {"on_each_member's_sign": {"agree": 6, "disagree": 0}, "on_each_pair's_order": {"agree": 11, "disagree": 0, "too_close_to_tell": 4}}, "r²SCAN against r²SCAN+rVV10": {"on_each_member's_sign": {"agree": 6, "disagree": 0}, "on_each_pair's_order": {"agree": 11, "disagree": 0, "too_close_to_tell": 4}, "mean_difference": 0.01, "mean_absolute_difference_as_percent_of_the_mean_size": 0.4, "mean_absolute_difference_in_changes_between_members_as_percent_of_their_mean_size": 15.4}, "PBEsol against r²SCAN+rVV10": {"on_each_member's_sign": {"agree": 6, "disagree": 0}, "on_each_pair's_order": {"agree": 11, "disagree": 0, "too_close_to_tell": 4}, "mean_difference": -0.438, "mean_absolute_difference_as_percent_of_the_mean_size": 15.8, "mean_absolute_difference_in_changes_between_members_as_percent_of_their_mean_size": 12.5}, "LDA against r²SCAN+rVV10": {"on_each_member's_sign": {"agree": 6, "disagree": 0}, "on_each_pair's_order": {"agree": 11, "disagree": 0, "too_close_to_tell": 4}, "mean_difference": -0.248, "mean_absolute_difference_as_percent_of_the_mean_size": 9.0, "mean_absolute_difference_in_changes_between_members_as_percent_of_their_mean_size": 16.3}, "HSE06 against r²SCAN+rVV10": {"on_each_member's_sign": {"agree": 6, "disagree": 0}, "on_each_pair's_order": {"agree": 11, "disagree": 0, "too_close_to_tell": 4}, "mean_difference": 0.81, "mean_absolute_difference_as_percent_of_the_mean_size": 29.2, "mean_absolute_difference_in_changes_between_members_as_percent_of_their_mean_size": 26.9}}}, {"quantity": "the barrier to uniform reversal by the layered hexagonal structure, in meV per formula unit", "methods_and_checks": ["DFT, from structures that the learned potential PET-MAD proposed. Each semilocal functional has its own relaxations, and any other method is a single point on those of r²SCAN+rVV10. A barrier is its top over the starting state, so it leaves out the larger climb from any lower structure on the way. Barriers have no measured values. The nearest checks against measurements follow, for r²SCAN+rVV10. The steepest slope of a uniform reversal's energy against its polarisation, in stress-free cells, against alloy films' coercive fields: 4.0 times as large on 9 values (mark 50%). This missed our marks. In clamped AlScN it's 6 times. Films switch by nuclei and moving walls. That slope's relative changes, against those of coercive fields: the changes are 39% off; 12 of 14 go the right way. This met our marks."], "members": [{"member": "n = 0 (Ga36Sc12N48)", "r²SCAN+rVV10": 268.2, "r²SCAN": 278.8, "PBEsol": 248.3, "LDA": 252.1, "HSE06": 276.1}, {"member": "n = 1 (Ga35Sc12LuN48)", "r²SCAN+rVV10": 256.2, "r²SCAN": 267.0, "PBEsol": 236.3, "LDA": 239.4, "HSE06": 264.7}, {"member": "n = 2 (Ga34Sc12Lu2N48)", "r²SCAN+rVV10": 240.2, "r²SCAN": 251.1, "PBEsol": 219.9, "LDA": 222.3, "HSE06": 249.0}, {"member": "n = 4 (Ga32Sc12Lu4N48)", "r²SCAN+rVV10": 213.7, "r²SCAN": 224.5, "PBEsol": 194.5, "LDA": 195.9, "HSE06": 222.7}, {"member": "n = 6 (Ga30Sc12Lu6N48)", "r²SCAN+rVV10": 180.2, "r²SCAN": 190.8, "PBEsol": 161.4, "LDA": 161.0, "HSE06": 189.7}, {"member": "n = 8 (Ga28Sc12Lu8N48)", "r²SCAN+rVV10": 154.1, "r²SCAN": 165.1, "PBEsol": 135.8, "LDA": 134.2, "HSE06": 164.0}], "agreement": {"margin": 2.0, "all methods": {"on_each_member's_sign": {"agree": 6, "disagree": 0}, "on_each_pair's_order": {"agree": 15, "disagree": 0}}, "r²SCAN against r²SCAN+rVV10": {"on_each_member's_sign": {"agree": 6, "disagree": 0}, "on_each_pair's_order": {"agree": 15, "disagree": 0}, "mean_difference": 10.8, "mean_absolute_difference_as_percent_of_the_mean_size": 4.9, "mean_absolute_difference_in_changes_between_members_as_percent_of_their_mean_size": 0.4}, "PBEsol against r²SCAN+rVV10": {"on_each_member's_sign": {"agree": 6, "disagree": 0}, "on_each_pair's_order": {"agree": 15, "disagree": 0}, "mean_difference": -19.4, "mean_absolute_difference_as_percent_of_the_mean_size": 8.9, "mean_absolute_difference_in_changes_between_members_as_percent_of_their_mean_size": 1.7}, "LDA against r²SCAN+rVV10": {"on_each_member's_sign": {"agree": 6, "disagree": 0}, "on_each_pair's_order": {"agree": 15, "disagree": 0}, "mean_difference": -17.9, "mean_absolute_difference_as_percent_of_the_mean_size": 8.2, "mean_absolute_difference_in_changes_between_members_as_percent_of_their_mean_size": 3.2}, "HSE06 against r²SCAN+rVV10": {"on_each_member's_sign": {"agree": 6, "disagree": 0}, "on_each_pair's_order": {"agree": 15, "disagree": 0}, "mean_difference": 8.93, "mean_absolute_difference_as_percent_of_the_mean_size": 4.1, "mean_absolute_difference_in_changes_between_members_as_percent_of_their_mean_size": 1.6}}}, {"quantity": "the barrier on the lowest free path found, in meV per formula unit", "methods_and_checks": ["DFT, from structures that the learned potential PET-MAD proposed. Each semilocal functional has its own relaxations, and any other method is a single point on those of r²SCAN+rVV10. A barrier is its top over the starting state, so it leaves out the larger climb from any lower structure on the way. On a free path the rows of atoms needn't reverse in step, so its barrier depends on the cell's size. The main method is r²SCAN+rVV10. The other methods have only the saddle that is highest in the main one. Barriers have no measured values. The nearest checks against measurements follow, for r²SCAN+rVV10. The steepest slope of a uniform reversal's energy against its polarisation, in stress-free cells, against alloy films' coercive fields: 4.0 times as large on 9 values (mark 50%). This missed our marks. In clamped AlScN it's 6 times. Films switch by nuclei and moving walls. That slope's relative changes, against those of coercive fields: the changes are 39% off; 12 of 14 go the right way. This met our marks."], "members": [{"member": "n = 0 (Ga36Sc12N48)", "r²SCAN+rVV10": 95.4, "r²SCAN": 90.7, "PBEsol": 88.7, "LDA": 94.4, "HSE06": 88.1}, {"member": "n = 1 (Ga35Sc12LuN48)", "r²SCAN+rVV10": 90.7, "r²SCAN": 86.8, "PBEsol": 84.7, "LDA": 89.3, "HSE06": 84.5}, {"member": "n = 2 (Ga34Sc12Lu2N48)", "r²SCAN+rVV10": 88.5, "r²SCAN": 83.8, "PBEsol": 82.1, "LDA": 87.8, "HSE06": 80.4}, {"member": "n = 4 (Ga32Sc12Lu4N48)", "r²SCAN+rVV10": 82.0, "r²SCAN": 78.0, "PBEsol": 76.6, "LDA": 80.9, "HSE06": 75.5}, {"member": "n = 6 (Ga30Sc12Lu6N48)", "r²SCAN+rVV10": 72.8, "r²SCAN": 71.0, "PBEsol": 67.8, "LDA": 70.5, "HSE06": 69.0}, {"member": "n = 8 (Ga28Sc12Lu8N48)", "r²SCAN+rVV10": 67.3, "r²SCAN": 65.6, "PBEsol": 62.3, "LDA": 64.6, "HSE06": 63.3}], "agreement": {"margin": 2.0, "all methods": {"on_each_member's_sign": {"agree": 6, "disagree": 0}, "on_each_pair's_order": {"agree": 14, "disagree": 0, "too_close_to_tell": 1}}, "r²SCAN against r²SCAN+rVV10": {"on_each_member's_sign": {"agree": 6, "disagree": 0}, "on_each_pair's_order": {"agree": 15, "disagree": 0}, "mean_difference": -3.47, "mean_absolute_difference_as_percent_of_the_mean_size": 4.2, "mean_absolute_difference_in_changes_between_members_as_percent_of_their_mean_size": 11.9}, "PBEsol against r²SCAN+rVV10": {"on_each_member's_sign": {"agree": 6, "disagree": 0}, "on_each_pair's_order": {"agree": 15, "disagree": 0}, "mean_difference": -5.75, "mean_absolute_difference_as_percent_of_the_mean_size": 6.9, "mean_absolute_difference_in_changes_between_members_as_percent_of_their_mean_size": 6.6}, "LDA against r²SCAN+rVV10": {"on_each_member's_sign": {"agree": 6, "disagree": 0}, "on_each_pair's_order": {"agree": 14, "disagree": 0, "too_close_to_tell": 1}, "mean_difference": -1.53, "mean_absolute_difference_as_percent_of_the_mean_size": 1.9, "mean_absolute_difference_in_changes_between_members_as_percent_of_their_mean_size": 7.1}, "HSE06 against r²SCAN+rVV10": {"on_each_member's_sign": {"agree": 6, "disagree": 0}, "on_each_pair's_order": {"agree": 15, "disagree": 0}, "mean_difference": -5.98, "mean_absolute_difference_as_percent_of_the_mean_size": 7.2, "mean_absolute_difference_in_changes_between_members_as_percent_of_their_mean_size": 15.8}}}, {"quantity": "the polarisation that reverses by the layered hexagonal structure, in μC/cm²", "methods_and_checks": ["DFT, from structures that the learned potential PET-MAD proposed. Each semilocal functional has its own relaxations, and any other method is a single point on those of r²SCAN+rVV10. The nearest checks against measurements follow, for r²SCAN+rVV10. The polarisation, against the remanent one of AlScN, AlBN, AlYN, AlGdN, GaScN and ZnMgO films: 7% off on 15 values (mark 10%); the changes are 37% off; 6 of 6 go the right way. This met our marks."], "members": [{"member": "n = 0 (Ga36Sc12N48)", "r²SCAN+rVV10": 121.4, "r²SCAN": 121.1, "PBEsol": 121.5, "LDA": 123.7}, {"member": "n = 1 (Ga35Sc12LuN48)", "r²SCAN+rVV10": 120.1, "r²SCAN": 120.0, "PBEsol": 120.3, "LDA": 122.4}, {"member": "n = 2 (Ga34Sc12Lu2N48)", "r²SCAN+rVV10": 118.2, "r²SCAN": 118.1, "PBEsol": 118.4, "LDA": 120.4}, {"member": "n = 4 (Ga32Sc12Lu4N48)", "r²SCAN+rVV10": 114.5, "r²SCAN": 114.6, "PBEsol": 114.7, "LDA": 116.6}, {"member": "n = 6 (Ga30Sc12Lu6N48)", "r²SCAN+rVV10": 109.3, "r²SCAN": 109.9, "PBEsol": 109.7, "LDA": 111.1}, {"member": "n = 8 (Ga28Sc12Lu8N48)", "r²SCAN+rVV10": 106.3, "r²SCAN": 107.1, "PBEsol": 106.6, "LDA": 107.7}], "agreement": {"margin": 0.3, "all methods": {"on_each_member's_sign": {"agree": 6, "disagree": 0}, "on_each_pair's_order": {"agree": 15, "disagree": 0}}, "r²SCAN against r²SCAN+rVV10": {"on_each_member's_sign": {"agree": 6, "disagree": 0}, "on_each_pair's_order": {"agree": 15, "disagree": 0}, "mean_difference": 0.167, "mean_absolute_difference_as_percent_of_the_mean_size": 0.3, "mean_absolute_difference_in_changes_between_members_as_percent_of_their_mean_size": 7.0}, "PBEsol against r²SCAN+rVV10": {"on_each_member's_sign": {"agree": 6, "disagree": 0}, "on_each_pair's_order": {"agree": 15, "disagree": 0}, "mean_difference": 0.233, "mean_absolute_difference_as_percent_of_the_mean_size": 0.2, "mean_absolute_difference_in_changes_between_members_as_percent_of_their_mean_size": 1.6}, "LDA against r²SCAN+rVV10": {"on_each_member's_sign": {"agree": 6, "disagree": 0}, "on_each_pair's_order": {"agree": 15, "disagree": 0}, "mean_difference": 2.02, "mean_absolute_difference_as_percent_of_the_mean_size": 1.8, "mean_absolute_difference_in_changes_between_members_as_percent_of_their_mean_size": 5.5}}}]}